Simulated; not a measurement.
{"material": "amorphous Nb₀.₇Zr₀.₃O₂.₃₅ on GaN", "family": "amorphous insulators on GaN and silicon carbide", "design": {"channel": "GaN", "host": "Nb", "guest": "Zr", "share": 0.3, "nitrogen": 0}, "what": "one periodic stack of amorphous Nb₀.₇Zr₀.₃O₂.₃₅ and GaN(0001), with two interfaces", "formula": "Ga120Nb22Zr9H18N120O82", "method": "Quenched from the melt with the learned potential PET-MAD, and partly relaxed in r²SCAN with the channel's inner planes held. The barriers use this stack's line-up, HSE06 edges for the channel, and dielectric-dependent PBE0 edges for the vibrating glass. The channel is two mirrored halves, whose backs are capped with hydrogen and face each other across a gap.", "check_against_measurements": {"summary": "Barriers for holes were compared with 18 photoemission values from three groups, mostly of simple oxides on GaN. A change of insulator within one group's values was 0.63 eV off, against 1.03 eV for predicting no change, but among the metal oxides alone it was hardly better than predicting no change. Barriers for electrons failed the same check (1.6 eV off, no better than no change), and oxynitrides, the interface's own dipole and the other properties are unchecked.", "properties": {"barrier for holes": {"bar": "missed, with an error in a change of 0.63 eV, where 0.5 was allowed and predicting no change gives 1.03", "least_change_taken_as_resolved": "0.65 eV"}}, "failed": {"barrier for electrons": "an error in a change of 1.63 eV, against a bar of 0.50 and 1.60 for predicting no change"}}, "known_limit": "Against 12 measured cases on GaN and SiC, ten of this method's conduction edges were within about 0.8 eV, as often high as low. MgO's was about 3 eV too low, and that of an oxide of Al and Ti 1.5 eV too high. So a change in the barrier for electrons between insulators was no better than predicting none.", "caveats": ["By our own rule, a cell is partly crystallised if its cations' strongest Bragg peak is over half a perfect crystal's. Glassy ones have 0.15 to 0.4 of it, and some lie between.", "The hybrid's gaps of these glasses can miss those of real films by about 2 eV either way. Silica's is 9.9 eV against a measured 8.9 (Afanas'ev and Stesmans, 2000), and MgO's barriers on GaN are 2.3 eV for holes and 0.1 for electrons, against a measured 1.2 and 2.8 (Supardan and colleagues, 2019)."], "quench_ps": 13.8, "partly_crystallised": false, "strongest_bragg_peak_of_the_cations": 0.299, "barriers_ev": {"electrons": 0.945, "holes": 1.218}, "r2scan_gap_at_one_k_point_ev": 2.285, "largest_force_left_ev_angstrom": 0.136, "structure_from_learned_potential": {"lattice_angstrom": [[9.567, 5.524, 0.0], [-9.567, 5.524, 0.0], [0.0, 0.0, 47.732]], "sites_fractional": [["Ga", 0.0049, 0.5026, 0.5865], ["Ga", 0.1661, 0.8366, 0.5885], ["Ga", 0.9998, 0.0002, 0.5896], ["Ga", 0.1694, 0.3379, 0.5884], ["Ga", 0.3343, 0.6695, 0.5877], ["Ga", 0.3324, 0.1696, 0.5894], ["Ga", 0.4968, 0.5, 0.5882], ["Ga", 0.6652, 0.8375, 0.584], ["Ga", 0.5009, 0.0078, 0.5882], ["Ga", 0.6651, 0.334, 0.587], ["Ga", 0.83, 0.6702, 0.5898], ["Ga", 0.836, 0.175, 0.5853], ["N", 0.1705, 0.6744, 0.5739], ["N", 0.334, 0.0044, 0.575], ["N", 0.164, 0.1667, 0.5753], ["N", 0.3348, 0.504, 0.5738], ["N", 0.5003, 0.84, 0.5749], ["N", 0.4977, 0.3337, 0.5741], ["N", 0.6634, 0.6692, 0.5746], ["N", 0.8342, 0.0033, 0.5752], ["N", 0.6667, 0.17, 0.5732], ["N", 0.8357, 0.5044, 0.5758], ["N", 0.9957, 0.8328, 0.5751], ["N", 0.0038, 0.3348, 0.5729], ["Ga", 0.1675, 0.6683, 0.5334], ["Ga", 0.3333, 0.0009, 0.534], ["Ga", 0.1665, 0.1668, 0.5342], ["Ga", 0.3335, 0.5002, 0.5334], ["Ga", 0.4989, 0.8341, 0.5332], ["Ga", 0.4989, 0.3327, 0.5336], ["Ga", 0.6661, 0.6657, 0.5333], ["Ga", 0.8349, 0.0011, 0.5332], ["Ga", 0.6661, 0.1671, 0.5329], ["Ga", 0.8339, 0.5009, 0.534], ["Ga", 0.9993, 0.833, 0.5341], ["Ga", 0.0015, 0.3339, 0.5328], ["N", 0.0, 0.5, 0.52], ["N", 0.1667, 0.8333, 0.52], ["N", 0.0, 0.0, 0.52], ["N", 0.1667, 0.3333, 0.52], ["N", 0.3333, 0.6667, 0.52], ["N", 0.3333, 0.1667, 0.52], ["N", 0.5, 0.5, 0.52], ["N", 0.6667, 0.8333, 0.52], ["N", 0.5, 0.0, 0.52], ["N", 0.6667, 0.3333, 0.52], ["N", 0.8333, 0.6667, 0.52], ["N", 0.8333, 0.1667, 0.52], ["Ga", 0.0, 0.5, 0.479], ["Ga", 0.1667, 0.8333, 0.479], ["Ga", 0.0, 0.0, 0.479], ["Ga", 0.1667, 0.3333, 0.479], ["Ga", 0.3333, 0.6667, 0.479], ["Ga", 0.3333, 0.1667, 0.479], ["Ga", 0.5, 0.5, 0.479], ["Ga", 0.6667, 0.8333, 0.479], ["Ga", 0.5, 0.0, 0.479], ["Ga", 0.6667, 0.3333, 0.479], ["Ga", 0.8333, 0.6667, 0.479], ["Ga", 0.8333, 0.1667, 0.479], ["N", 0.1667, 0.6667, 0.4656], ["N", 0.3333, 1.0, 0.4656], ["N", 0.1667, 0.1667, 0.4656], ["N", 0.3333, 0.5, 0.4656], ["N", 0.5, 0.8333, 0.4656], ["N", 0.5, 0.3333, 0.4656], ["N", 0.6667, 0.6667, 0.4656], ["N", 0.8333, 1.0, 0.4656], ["N", 0.6667, 0.1667, 0.4656], ["N", 0.8333, 0.5, 0.4656], ["N", 0.0, 0.8333, 0.4656], ["N", 1.0, 0.3333, 0.4656], ["Ga", 0.1667, 0.6667, 0.4246], ["Ga", 0.3333, 1.0, 0.4246], ["Ga", 0.1667, 0.1667, 0.4246], ["Ga", 0.3333, 0.5, 0.4246], ["Ga", 0.5, 0.8333, 0.4246], ["Ga", 0.5, 0.3333, 0.4246], ["Ga", 0.6667, 0.6667, 0.4246], ["Ga", 0.8333, 1.0, 0.4246], ["Ga", 0.6667, 0.1667, 0.4246], ["Ga", 0.8333, 0.5, 0.4246], ["Ga", 0.0, 0.8333, 0.4246], ["Ga", 1.0, 0.3333, 0.4246], ["N", 0.0, 0.5, 0.4112], ["N", 0.1667, 0.8333, 0.4112], ["N", 0.0, 0.0, 0.4112], ["N", 0.1667, 0.3333, 0.4112], ["N", 0.3333, 0.6667, 0.4112], ["N", 0.3333, 0.1667, 0.4112], ["N", 0.5, 0.5, 0.4112], ["N", 0.6667, 0.8333, 0.4112], ["N", 0.5, 0.0, 0.4112], ["N", 0.6667, 0.3333, 0.4112], ["N", 0.8333, 0.6667, 0.4112], ["N", 0.8333, 0.1667, 0.4112], ["Ga", 0.0, 0.5, 0.3702], ["Ga", 0.1667, 0.8333, 0.3702], ["Ga", 0.0, 0.0, 0.3702], ["Ga", 0.1667, 0.3333, 0.3702], ["Ga", 0.3333, 0.6667, 0.3702], ["Ga", 0.3333, 0.1667, 0.3702], ["Ga", 0.5, 0.5, 0.3702], ["Ga", 0.6667, 0.8333, 0.3702], ["Ga", 0.5, 0.0, 0.3702], ["Ga", 0.6667, 0.3333, 0.3702], ["Ga", 0.8333, 0.6667, 0.3702], ["Ga", 0.8333, 0.1667, 0.3702], ["N", 0.1667, 0.6667, 0.3568], ["N", 0.3333, 1.0, 0.3568], ["N", 0.1667, 0.1667, 0.3568], ["N", 0.3333, 0.5, 0.3568], ["N", 0.5, 0.8333, 0.3568], ["N", 0.5, 0.3333, 0.3568], ["N", 0.6667, 0.6667, 0.3568], ["N", 0.8333, 1.0, 0.3568], ["N", 0.6667, 0.1667, 0.3568], ["N", 0.8333, 0.5, 0.3568], ["N", 0.0, 0.8333, 0.3568], ["N", 1.0, 0.3333, 0.3568], ["H", 0.3333, 1.0, 0.3354], ["H", 0.1667, 0.1667, 0.3354], ["H", 0.3333, 0.5, 0.3354], ["H", 0.5, 0.8333, 0.3354], ["H", 0.6667, 0.6667, 0.3354], ["H", 0.6667, 0.1667, 0.3354], ["H", 0.8333, 0.5, 0.3354], ["H", 0.0, 0.8333, 0.3354], ["H", 1.0, 0.3333, 0.3354], ["Ga", 0.0003, 0.4969, 0.9984], ["Ga", 0.1753, 0.8381, 0.9972], ["Ga", 0.0032, 0.0056, 0.0012], ["Ga", 0.1696, 0.3379, 0.9971], ["Ga", 0.3338, 0.6675, 0.9996], ["Ga", 0.3365, 0.1683, 0.0006], ["Ga", 0.499, 0.4977, 0.0004], ["Ga", 0.6698, 0.8359, 0.0007], ["Ga", 0.5043, 0.0041, 0.0028], ["Ga", 0.6674, 0.3372, 0.9999], ["Ga", 0.8356, 0.6674, 0.0062], ["Ga", 0.8331, 0.1653, 0.9986], ["N", 0.1658, 0.6678, 0.0118], ["N", 0.3348, 0.0008, 0.0142], ["N", 0.1711, 0.1725, 0.0128], ["N", 0.334, 0.5013, 0.0135], ["N", 0.5016, 0.8333, 0.0134], ["N", 0.5007, 0.3347, 0.0141], ["N", 0.6671, 0.6659, 0.0134], ["N", 0.8346, 0.002, 0.0144], ["N", 0.6729, 0.1738, 0.0138], ["N", 0.8372, 0.502, 0.014], ["N", 0.0052, 0.8357, 0.0121], ["N", 0.0009, 0.3305, 0.0127], ["Ga", 0.1663, 0.6668, 0.0533], ["Ga", 0.3331, 0.0, 0.0546], ["Ga", 0.168, 0.1691, 0.0539], ["Ga", 0.3324, 0.4994, 0.054], ["Ga", 0.4997, 0.8327, 0.0544], ["Ga", 0.5, 0.3333, 0.0545], ["Ga", 0.6652, 0.6663, 0.055], ["Ga", 0.8335, 0.0011, 0.0546], ["Ga", 0.6687, 0.1683, 0.0544], ["Ga", 0.8342, 0.4985, 0.055], ["Ga", 0.0029, 0.8353, 0.0545], ["Ga", 0.0004, 0.3323, 0.0535], ["N", 0.0, 0.5, 0.0678], ["N", 0.1667, 0.8333, 0.0678], ["N", 0.0, 0.0, 0.0678], ["N", 0.1667, 0.3333, 0.0678], ["N", 0.3333, 0.6667, 0.0678], ["N", 0.3333, 0.1667, 0.0678], ["N", 0.5, 0.5, 0.0678], ["N", 0.6667, 0.8333, 0.0678], ["N", 0.5, 0.0, 0.0678], ["N", 0.6667, 0.3333, 0.0678], ["N", 0.8333, 0.6667, 0.0678], ["N", 0.8333, 0.1667, 0.0678], ["Ga", 0.0, 0.5, 0.1088], ["Ga", 0.1667, 0.8333, 0.1088], ["Ga", 0.0, 0.0, 0.1088], ["Ga", 0.1667, 0.3333, 0.1088], ["Ga", 0.3333, 0.6667, 0.1088], ["Ga", 0.3333, 0.1667, 0.1088], ["Ga", 0.5, 0.5, 0.1088], ["Ga", 0.6667, 0.8333, 0.1088], ["Ga", 0.5, 0.0, 0.1088], ["Ga", 0.6667, 0.3333, 0.1088], ["Ga", 0.8333, 0.6667, 0.1088], ["Ga", 0.8333, 0.1667, 0.1088], ["N", 0.1667, 0.6667, 0.1222], ["N", 0.3333, 1.0, 0.1222], ["N", 0.1667, 0.1667, 0.1222], ["N", 0.3333, 0.5, 0.1222], ["N", 0.5, 0.8333, 0.1222], ["N", 0.5, 0.3333, 0.1222], ["N", 0.6667, 0.6667, 0.1222], ["N", 0.8333, 1.0, 0.1222], ["N", 0.6667, 0.1667, 0.1222], ["N", 0.8333, 0.5, 0.1222], ["N", 0.0, 0.8333, 0.1222], ["N", 1.0, 0.3333, 0.1222], ["Ga", 0.1667, 0.6667, 0.1632], ["Ga", 0.3333, 1.0, 0.1632], ["Ga", 0.1667, 0.1667, 0.1632], ["Ga", 0.3333, 0.5, 0.1632], ["Ga", 0.5, 0.8333, 0.1632], ["Ga", 0.5, 0.3333, 0.1632], ["Ga", 0.6667, 0.6667, 0.1632], ["Ga", 0.8333, 1.0, 0.1632], ["Ga", 0.6667, 0.1667, 0.1632], ["Ga", 0.8333, 0.5, 0.1632], ["Ga", 0.0, 0.8333, 0.1632], ["Ga", 1.0, 0.3333, 0.1632], ["N", 0.0, 0.5, 0.1766], ["N", 0.1667, 0.8333, 0.1766], ["N", 0.0, 0.0, 0.1766], ["N", 0.1667, 0.3333, 0.1766], ["N", 0.3333, 0.6667, 0.1766], ["N", 0.3333, 0.1667, 0.1766], ["N", 0.5, 0.5, 0.1766], ["N", 0.6667, 0.8333, 0.1766], ["N", 0.5, 0.0, 0.1766], ["N", 0.6667, 0.3333, 0.1766], ["N", 0.8333, 0.6667, 0.1766], ["N", 0.8333, 0.1667, 0.1766], ["Ga", 0.0, 0.5, 0.2176], ["Ga", 0.1667, 0.8333, 0.2176], ["Ga", 0.0, 0.0, 0.2176], ["Ga", 0.1667, 0.3333, 0.2176], ["Ga", 0.3333, 0.6667, 0.2176], ["Ga", 0.3333, 0.1667, 0.2176], ["Ga", 0.5, 0.5, 0.2176], ["Ga", 0.6667, 0.8333, 0.2176], ["Ga", 0.5, 0.0, 0.2176], ["Ga", 0.6667, 0.3333, 0.2176], ["Ga", 0.8333, 0.6667, 0.2176], ["Ga", 0.8333, 0.1667, 0.2176], ["N", 0.1667, 0.6667, 0.2311], ["N", 0.3333, 1.0, 0.2311], ["N", 0.1667, 0.1667, 0.2311], ["N", 0.3333, 0.5, 0.2311], ["N", 0.5, 0.8333, 0.2311], ["N", 0.5, 0.3333, 0.2311], ["N", 0.6667, 0.6667, 0.2311], ["N", 0.8333, 1.0, 0.2311], ["N", 0.6667, 0.1667, 0.2311], ["N", 0.8333, 0.5, 0.2311], ["N", 0.0, 0.8333, 0.2311], ["N", 1.0, 0.3333, 0.2311], ["H", 0.3333, 1.0, 0.2524], ["H", 0.1667, 0.1667, 0.2524], ["H", 0.3333, 0.5, 0.2524], ["H", 0.5, 0.8333, 0.2524], ["H", 0.6667, 0.6667, 0.2524], ["H", 0.6667, 0.1667, 0.2524], ["H", 0.8333, 0.5, 0.2524], ["H", 0.0, 0.8333, 0.2524], ["H", 1.0, 0.3333, 0.2524], ["O", 0.7062, 0.2006, 0.6802], ["Zr", 0.0009, 0.3411, 0.9347], ["O", 0.2825, 0.4497, 0.6747], ["Zr", 0.068, 0.2669, 0.6949], ["O", 0.8788, 0.8174, 0.812], ["Nb", 0.9725, 0.5465, 0.6788], ["O", 0.4927, 0.5274, 0.8467], ["O", 0.0, 0.1462, 0.914], ["O", 0.9983, 0.016, 0.9633], ["O", 0.3127, 0.4208, 0.9051], ["O", 0.5312, 0.0429, 0.6266], ["O", 0.0343, 0.7125, 0.7045], ["Zr", 0.844, 0.7233, 0.7098], ["O", 0.1106, 0.527, 0.7543], ["O", 0.5008, 0.4724, 0.6262], ["O", 0.3354, 0.6858, 0.8783], ["Zr", 0.0241, 0.8834, 0.7853], ["Zr", 0.1709, 0.9901, 0.6539], ["O", 0.5108, 0.6843, 0.9162], ["O", 0.9893, 0.8863, 0.6776], ["O", 0.6324, 0.8195, 0.86], ["O", 0.9557, 0.7776, 0.7472], ["O", 0.6665, 0.3804, 0.9636], ["O", 0.7787, 0.1218, 0.8301], ["O", 0.1978, 0.3003, 0.728], ["O", 0.1887, 0.1823, 0.674], ["O", 0.8317, 0.5899, 0.9162], ["O", 0.0377, 0.2087, 0.8574], ["Nb", 0.3762, 0.5441, 0.9391], ["O", 0.4419, 0.3241, 0.7643], ["O", 0.9024, 0.099, 0.674], ["O", 0.9736, 0.3396, 0.7975], ["O", 0.315, 0.9973, 0.6829], ["O", 0.5251, 0.9686, 0.8639], ["O", 0.4443, 0.9214, 0.9173], ["Nb", 0.1028, 0.1169, 0.8846], ["O", 0.5449, 0.0985, 0.727], ["O", 0.6665, 0.5454, 0.7987], ["O", 0.6957, 0.9275, 0.6396], ["O", 0.5636, 0.4038, 0.8945], ["O", 0.1554, 0.4793, 0.8333], ["Nb", 0.9092, 0.7357, 0.8899], ["O", 0.5124, 0.3814, 0.6716], ["O", 0.6286, 0.8185, 0.8077], ["O", 0.1685, 0.6585, 0.6682], ["O", 0.3467, 0.1613, 0.9623], ["O", 0.8673, 0.845, 0.9166], ["Zr", 0.1267, 0.5868, 0.8699], ["O", 0.7718, 0.6616, 0.6272], ["Nb", 0.0753, 0.6687, 0.7433], ["O", 0.6475, 0.3327, 0.6254], ["Nb", 0.1676, 0.4849, 0.7919], ["O", 0.5239, 0.1727, 0.921], ["O", 0.0836, 0.5004, 0.6198], ["O", 0.8343, 0.2109, 0.6233], ["O", 0.7053, 0.8457, 0.9632], ["O", 0.2211, 0.9678, 0.8004], ["O", 0.2141, 0.0538, 0.911], ["Nb", 0.8487, 0.9669, 0.9394], ["O", 0.0838, 0.7207, 0.7822], ["O", 0.2755, 0.0934, 0.737], ["O", 0.1657, 0.862, 0.626], ["O", 0.4832, 0.5018, 0.9618], ["Nb", 0.3564, 0.0031, 0.7203], ["O", 0.9089, 0.4686, 0.7173], ["O", 0.0962, 0.4777, 0.9054], ["O", 0.3659, 0.6715, 0.6259], ["O", 0.6829, 0.5866, 0.7363], ["O", 0.309, 0.1699, 0.6285], ["Nb", 0.6321, 0.456, 0.7646], ["O", 0.787, 0.6627, 0.8612], ["Nb", 0.4203, 0.405, 0.8762], ["O", 0.204, 0.7581, 0.8395], ["O", 0.1756, 0.369, 0.9584], ["Nb", 0.2147, 0.5413, 0.6469], ["Nb", 0.327, 0.0308, 0.9361], ["O", 0.2852, 0.2242, 0.8653], ["Nb", 0.5036, 0.8265, 0.8904], ["O", 0.0091, 0.9435, 0.8713], ["Nb", 0.2406, 0.2334, 0.7587], ["Nb", 0.8491, 0.9256, 0.6606], ["Zr", 0.7639, 0.2618, 0.7224], ["Nb", 0.693, 0.1027, 0.6471], ["O", 0.8193, 0.1381, 0.9589], ["O", 0.2124, 0.8759, 0.9593], ["O", 0.0238, 0.3989, 0.6751], ["Zr", 0.6818, 0.6924, 0.8284], ["O", 0.7831, 0.5612, 0.6838], ["O", 0.4731, 0.9525, 0.8088], ["O", 0.2982, 0.6768, 0.7926], ["O", 0.0647, 0.7179, 0.8846], ["O", 0.3359, 0.6581, 0.9612], ["O", 0.9698, 0.4559, 0.9616], ["Nb", 0.6336, 0.0864, 0.9322], ["Nb", 0.3429, 0.3359, 0.6535], ["O", 0.719, 0.3529, 0.7573], ["O", 0.2168, 0.3643, 0.626], ["Nb", 0.9546, 0.2933, 0.8367], ["O", 0.2518, 0.3814, 0.7839], ["O", 0.5285, 0.0328, 0.9652], ["Zr", 0.6933, 0.3923, 0.9241], ["O", 0.9239, 0.4107, 0.8581], ["O", 0.2621, 0.817, 0.7368], ["O", 0.7382, 0.8035, 0.6894], ["O", 0.7866, 0.2738, 0.9187], ["O", 0.6986, 0.9778, 0.9132], ["Nb", 0.2758, 0.8329, 0.8066], ["O", 0.987, 0.9836, 0.6284], ["Nb", 0.6831, 0.4873, 0.6471], ["O", 0.9104, 0.2165, 0.7232], ["O", 0.0798, 0.0842, 0.7729], ["O", 0.8812, 0.5099, 0.6448], ["Nb", 0.615, 0.9478, 0.8314]]}, "structure_after_r2scan": {"lattice_angstrom": [[9.567, 5.524, 0.0], [-9.567, 5.524, 0.0], [0.0, 0.0, 47.732]], "sites_fractional": [["Ga", 0.0038, 0.5003, 0.5869], ["Ga", 0.1668, 0.8338, 0.5878], ["Ga", 0.9993, 0.9986, 0.588], ["Ga", 0.1679, 0.3357, 0.5878], ["Ga", 0.3348, 0.6692, 0.5876], ["Ga", 0.3324, 0.1675, 0.5888], ["Ga", 0.4974, 0.4993, 0.588], ["Ga", 0.6657, 0.837, 0.5885], ["Ga", 0.5003, 0.0012, 0.5879], ["Ga", 0.6628, 0.3304, 0.5865], ["Ga", 0.8301, 0.6697, 0.5894], ["Ga", 0.834, 0.1708, 0.5861], ["N", 0.1691, 0.6702, 0.5739], ["N", 0.3348, 0.0027, 0.5749], ["N", 0.1647, 0.166, 0.5749], ["N", 0.3342, 0.5023, 0.574], ["N", 0.501, 0.8352, 0.5744], ["N", 0.4965, 0.3329, 0.5738], ["N", 0.6642, 0.6689, 0.5751], ["N", 0.8338, 0.0014, 0.5748], ["N", 0.6657, 0.1673, 0.5734], ["N", 0.834, 0.5025, 0.5762], ["N", 0.9969, 0.8305, 0.5746], ["N", 0.0012, 0.3323, 0.5733], ["Ga", 0.1676, 0.6677, 0.5334], ["Ga", 0.3339, 0.0009, 0.5339], ["Ga", 0.1665, 0.1667, 0.5339], ["Ga", 0.3337, 0.5004, 0.5335], ["Ga", 0.5003, 0.8336, 0.5336], ["Ga", 0.4987, 0.333, 0.5334], ["Ga", 0.6662, 0.6671, 0.5339], ["Ga", 0.8336, 1.0, 0.5337], ["Ga", 0.6662, 0.1665, 0.533], ["Ga", 0.8338, 0.501, 0.5341], ["Ga", 0.9994, 0.8326, 0.5337], ["Ga", 0.0007, 0.333, 0.533], ["N", 0.0, 0.5, 0.52], ["N", 0.1667, 0.8333, 0.52], ["N", 0.0, 0.0, 0.52], ["N", 0.1667, 0.3333, 0.52], ["N", 0.3333, 0.6667, 0.52], ["N", 0.3333, 0.1667, 0.52], ["N", 0.5, 0.5, 0.52], ["N", 0.6667, 0.8333, 0.52], ["N", 0.5, 0.0, 0.52], ["N", 0.6667, 0.3333, 0.52], ["N", 0.8333, 0.6667, 0.52], ["N", 0.8333, 0.1667, 0.52], ["Ga", 0.0, 0.5, 0.479], ["Ga", 0.1667, 0.8333, 0.479], ["Ga", 0.0, 0.0, 0.479], ["Ga", 0.1667, 0.3333, 0.479], ["Ga", 0.3333, 0.6667, 0.479], ["Ga", 0.3333, 0.1667, 0.479], ["Ga", 0.5, 0.5, 0.479], ["Ga", 0.6667, 0.8333, 0.479], ["Ga", 0.5, 0.0, 0.479], ["Ga", 0.6667, 0.3333, 0.479], ["Ga", 0.8333, 0.6667, 0.479], ["Ga", 0.8333, 0.1667, 0.479], ["N", 0.1667, 0.6667, 0.4656], ["N", 0.3333, 1.0, 0.4656], ["N", 0.1667, 0.1667, 0.4656], ["N", 0.3333, 0.5, 0.4656], ["N", 0.5, 0.8333, 0.4656], ["N", 0.5, 0.3333, 0.4656], ["N", 0.6667, 0.6667, 0.4656], ["N", 0.8333, 1.0, 0.4656], ["N", 0.6667, 0.1667, 0.4656], ["N", 0.8333, 0.5, 0.4656], ["N", 0.0, 0.8333, 0.4656], ["N", 1.0, 0.3333, 0.4656], ["Ga", 0.1667, 0.6667, 0.4246], ["Ga", 0.3333, 1.0, 0.4246], ["Ga", 0.1667, 0.1667, 0.4246], ["Ga", 0.3333, 0.5, 0.4246], ["Ga", 0.5, 0.8333, 0.4246], ["Ga", 0.5, 0.3333, 0.4246], ["Ga", 0.6667, 0.6667, 0.4246], ["Ga", 0.8333, 1.0, 0.4246], ["Ga", 0.6667, 0.1667, 0.4246], ["Ga", 0.8333, 0.5, 0.4246], ["Ga", 0.0, 0.8333, 0.4246], ["Ga", 1.0, 0.3333, 0.4246], ["N", 0.0, 0.5, 0.4112], ["N", 0.1667, 0.8333, 0.4112], ["N", 0.0, 0.0, 0.4112], ["N", 0.1667, 0.3333, 0.4112], ["N", 0.3333, 0.6667, 0.4112], ["N", 0.3333, 0.1667, 0.4112], ["N", 0.5, 0.5, 0.4112], ["N", 0.6667, 0.8333, 0.4112], ["N", 0.5, 0.0, 0.4112], ["N", 0.6667, 0.3333, 0.4112], ["N", 0.8333, 0.6667, 0.4112], ["N", 0.8333, 0.1667, 0.4112], ["Ga", 0.0, 0.5, 0.3702], ["Ga", 0.1667, 0.8333, 0.3702], ["Ga", 0.0, 0.0, 0.3702], ["Ga", 0.1667, 0.3333, 0.3702], ["Ga", 0.3333, 0.6667, 0.3702], ["Ga", 0.3333, 0.1667, 0.3702], ["Ga", 0.5, 0.5, 0.3702], ["Ga", 0.6667, 0.8333, 0.3702], ["Ga", 0.5, 0.0, 0.3702], ["Ga", 0.6667, 0.3333, 0.3702], ["Ga", 0.8333, 0.6667, 0.3702], ["Ga", 0.8333, 0.1667, 0.3702], ["N", 0.1667, 0.6667, 0.3568], ["N", 0.3333, 1.0, 0.3568], ["N", 0.1667, 0.1667, 0.3568], ["N", 0.3333, 0.5, 0.3568], ["N", 0.5, 0.8333, 0.3568], ["N", 0.5, 0.3333, 0.3568], ["N", 0.6667, 0.6667, 0.3568], ["N", 0.8333, 1.0, 0.3568], ["N", 0.6667, 0.1667, 0.3568], ["N", 0.8333, 0.5, 0.3568], ["N", 0.0, 0.8333, 0.3568], ["N", 1.0, 0.3333, 0.3568], ["H", 0.3333, 1.0, 0.3354], ["H", 0.1667, 0.1667, 0.3354], ["H", 0.3333, 0.5, 0.3354], ["H", 0.5, 0.8333, 0.3354], ["H", 0.6667, 0.6667, 0.3354], ["H", 0.6667, 0.1667, 0.3354], ["H", 0.8333, 0.5, 0.3354], ["H", 0.0, 0.8333, 0.3354], ["H", 1.0, 0.3333, 0.3354], ["Ga", 0.9981, 0.4938, 0.9982], ["Ga", 0.1732, 0.8347, 0.9978], ["Ga", 0.0011, 0.0025, 0.001], ["Ga", 0.1677, 0.3355, 0.9973], ["Ga", 0.3324, 0.6649, 0.9996], ["Ga", 0.3351, 0.1653, 0.0], ["Ga", 0.4976, 0.4952, 0.0004], ["Ga", 0.6677, 0.8333, 0.0006], ["Ga", 0.5022, 0.0016, 0.0028], ["Ga", 0.6657, 0.3345, 0.9999], ["Ga", 0.8345, 0.6657, 0.006], ["Ga", 0.8308, 0.1619, 0.9985], ["N", 0.1642, 0.6645, 0.0119], ["N", 0.3333, 0.9987, 0.0143], ["N", 0.1695, 0.1697, 0.0125], ["N", 0.3327, 0.4988, 0.0135], ["N", 0.4999, 0.8312, 0.0135], ["N", 0.4988, 0.3317, 0.014], ["N", 0.6657, 0.6638, 0.0134], ["N", 0.8329, 0.9994, 0.0143], ["N", 0.6713, 0.1711, 0.0137], ["N", 0.8355, 0.4998, 0.0137], ["N", 0.0042, 0.8338, 0.0125], ["N", 0.9991, 0.3277, 0.0127], ["Ga", 0.1661, 0.6663, 0.0533], ["Ga", 0.3329, 1.0, 0.0546], ["Ga", 0.1679, 0.1688, 0.0537], ["Ga", 0.3322, 0.4992, 0.054], ["Ga", 0.4994, 0.8324, 0.0544], ["Ga", 0.4996, 0.3328, 0.0544], ["Ga", 0.665, 0.6661, 0.055], ["Ga", 0.8333, 0.0009, 0.0545], ["Ga", 0.6686, 0.168, 0.0544], ["Ga", 0.834, 0.4983, 0.0548], ["Ga", 0.0026, 0.835, 0.0545], ["Ga", 0.0001, 0.3319, 0.0535], ["N", 0.0, 0.5, 0.0678], ["N", 0.1667, 0.8333, 0.0678], ["N", 0.0, 0.0, 0.0678], ["N", 0.1667, 0.3333, 0.0678], ["N", 0.3333, 0.6667, 0.0678], ["N", 0.3333, 0.1667, 0.0678], ["N", 0.5, 0.5, 0.0678], ["N", 0.6667, 0.8333, 0.0678], ["N", 0.5, 0.0, 0.0678], ["N", 0.6667, 0.3333, 0.0678], ["N", 0.8333, 0.6667, 0.0678], ["N", 0.8333, 0.1667, 0.0678], ["Ga", 0.0, 0.5, 0.1088], ["Ga", 0.1667, 0.8333, 0.1088], ["Ga", 0.0, 0.0, 0.1088], ["Ga", 0.1667, 0.3333, 0.1088], ["Ga", 0.3333, 0.6667, 0.1088], ["Ga", 0.3333, 0.1667, 0.1088], ["Ga", 0.5, 0.5, 0.1088], ["Ga", 0.6667, 0.8333, 0.1088], ["Ga", 0.5, 0.0, 0.1088], ["Ga", 0.6667, 0.3333, 0.1088], ["Ga", 0.8333, 0.6667, 0.1088], ["Ga", 0.8333, 0.1667, 0.1088], ["N", 0.1667, 0.6667, 0.1222], ["N", 0.3333, 1.0, 0.1222], ["N", 0.1667, 0.1667, 0.1222], ["N", 0.3333, 0.5, 0.1222], ["N", 0.5, 0.8333, 0.1222], ["N", 0.5, 0.3333, 0.1222], ["N", 0.6667, 0.6667, 0.1222], ["N", 0.8333, 1.0, 0.1222], ["N", 0.6667, 0.1667, 0.1222], ["N", 0.8333, 0.5, 0.1222], ["N", 0.0, 0.8333, 0.1222], ["N", 1.0, 0.3333, 0.1222], ["Ga", 0.1667, 0.6667, 0.1632], ["Ga", 0.3333, 1.0, 0.1632], ["Ga", 0.1667, 0.1667, 0.1632], ["Ga", 0.3333, 0.5, 0.1632], ["Ga", 0.5, 0.8333, 0.1632], ["Ga", 0.5, 0.3333, 0.1632], ["Ga", 0.6667, 0.6667, 0.1632], ["Ga", 0.8333, 1.0, 0.1632], ["Ga", 0.6667, 0.1667, 0.1632], ["Ga", 0.8333, 0.5, 0.1632], ["Ga", 0.0, 0.8333, 0.1632], ["Ga", 1.0, 0.3333, 0.1632], ["N", 0.0, 0.5, 0.1766], ["N", 0.1667, 0.8333, 0.1766], ["N", 0.0, 0.0, 0.1766], ["N", 0.1667, 0.3333, 0.1766], ["N", 0.3333, 0.6667, 0.1766], ["N", 0.3333, 0.1667, 0.1766], ["N", 0.5, 0.5, 0.1766], ["N", 0.6667, 0.8333, 0.1766], ["N", 0.5, 0.0, 0.1766], ["N", 0.6667, 0.3333, 0.1766], ["N", 0.8333, 0.6667, 0.1766], ["N", 0.8333, 0.1667, 0.1766], ["Ga", 0.0, 0.5, 0.2176], ["Ga", 0.1667, 0.8333, 0.2176], ["Ga", 0.0, 0.0, 0.2176], ["Ga", 0.1667, 0.3333, 0.2176], ["Ga", 0.3333, 0.6667, 0.2176], ["Ga", 0.3333, 0.1667, 0.2176], ["Ga", 0.5, 0.5, 0.2176], ["Ga", 0.6667, 0.8333, 0.2176], ["Ga", 0.5, 0.0, 0.2176], ["Ga", 0.6667, 0.3333, 0.2176], ["Ga", 0.8333, 0.6667, 0.2176], ["Ga", 0.8333, 0.1667, 0.2176], ["N", 0.1667, 0.6667, 0.2311], ["N", 0.3333, 1.0, 0.2311], ["N", 0.1667, 0.1667, 0.2311], ["N", 0.3333, 0.5, 0.2311], ["N", 0.5, 0.8333, 0.2311], ["N", 0.5, 0.3333, 0.2311], ["N", 0.6667, 0.6667, 0.2311], ["N", 0.8333, 1.0, 0.2311], ["N", 0.6667, 0.1667, 0.2311], ["N", 0.8333, 0.5, 0.2311], ["N", 0.0, 0.8333, 0.2311], ["N", 1.0, 0.3333, 0.2311], ["H", 0.3333, 1.0, 0.2524], ["H", 0.1667, 0.1667, 0.2524], ["H", 0.3333, 0.5, 0.2524], ["H", 0.5, 0.8333, 0.2524], ["H", 0.6667, 0.6667, 0.2524], ["H", 0.6667, 0.1667, 0.2524], ["H", 0.8333, 0.5, 0.2524], ["H", 0.0, 0.8333, 0.2524], ["H", 1.0, 0.3333, 0.2524], ["O", 0.6625, 0.1043, 0.6809], ["Zr", 0.9915, 0.3283, 0.9349], ["O", 0.3109, 0.4666, 0.6721], ["Zr", 0.0048, 0.1953, 0.691], ["O", 0.846, 0.8061, 0.8091], ["Nb", 0.9397, 0.4971, 0.6775], ["O", 0.4699, 0.5085, 0.8465], ["O", 0.9884, 0.1317, 0.9143], ["O", 0.9866, 0.9992, 0.9633], ["O", 0.2977, 0.4077, 0.9059], ["O", 0.5298, 0.0029, 0.6259], ["O", 0.9788, 0.6286, 0.7121], ["Zr", 0.8321, 0.7021, 0.7096], ["O", 0.0421, 0.4888, 0.7556], ["O", 0.5028, 0.4775, 0.6267], ["O", 0.3147, 0.6666, 0.8799], ["Zr", 0.0027, 0.8832, 0.7845], ["Zr", 0.1632, 0.9802, 0.6509], ["O", 0.5001, 0.6713, 0.9161], ["O", 0.9774, 0.8538, 0.676], ["O", 0.6112, 0.8035, 0.8609], ["O", 0.9615, 0.7939, 0.7448], ["O", 0.6611, 0.3697, 0.9633], ["O", 0.7572, 0.0949, 0.8309], ["O", 0.1535, 0.2657, 0.7233], ["O", 0.1716, 0.1718, 0.6716], ["O", 0.8119, 0.5778, 0.9153], ["O", 0.0229, 0.1898, 0.8578], ["Nb", 0.3692, 0.5322, 0.9396], ["O", 0.4201, 0.3165, 0.7581], ["O", 0.8548, 0.0266, 0.6673], ["O", 0.9514, 0.3037, 0.7973], ["O", 0.2884, 0.9754, 0.6828], ["O", 0.4952, 0.945, 0.8632], ["O", 0.4315, 0.9106, 0.9177], ["Nb", 0.0897, 0.0971, 0.8849], ["O", 0.5032, 0.0629, 0.7286], ["O", 0.6429, 0.5131, 0.7978], ["O", 0.6899, 0.8726, 0.628], ["O", 0.5468, 0.3913, 0.8943], ["O", 0.1366, 0.4605, 0.8316], ["Nb", 0.8888, 0.7192, 0.8881], ["O", 0.5014, 0.3574, 0.6708], ["O", 0.5833, 0.781, 0.8087], ["O", 0.1401, 0.6228, 0.6717], ["O", 0.3404, 0.1501, 0.9619], ["O", 0.8553, 0.8335, 0.9157], ["Zr", 0.1068, 0.5651, 0.8688], ["O", 0.7821, 0.67, 0.6287], ["Nb", 0.0628, 0.662, 0.7486], ["O", 0.6258, 0.3178, 0.6243], ["Nb", 0.1352, 0.4629, 0.7907], ["O", 0.5137, 0.1606, 0.9203], ["O", 0.0719, 0.4916, 0.621], ["O", 0.8215, 0.184, 0.6248], ["O", 0.6945, 0.8371, 0.963], ["O", 0.1958, 0.9551, 0.8017], ["O", 0.1987, 0.0355, 0.9116], ["Nb", 0.8395, 0.9553, 0.939], ["O", 0.0414, 0.7084, 0.7858], ["O", 0.2393, 0.0701, 0.7371], ["O", 0.1701, 0.8499, 0.6256], ["O", 0.479, 0.4915, 0.9619], ["Nb", 0.3194, 0.979, 0.7203], ["O", 0.8196, 0.3623, 0.7031], ["O", 0.0769, 0.4582, 0.9045], ["O", 0.3518, 0.6677, 0.6263], ["O", 0.6841, 0.5705, 0.7371], ["O", 0.3049, 0.1617, 0.6275], ["Nb", 0.6127, 0.4263, 0.763], ["O", 0.7661, 0.6464, 0.8594], ["Nb", 0.4017, 0.3901, 0.8765], ["O", 0.1922, 0.7399, 0.8396], ["O", 0.1701, 0.3601, 0.9584], ["Nb", 0.2074, 0.5318, 0.6473], ["Nb", 0.3174, 0.0166, 0.936], ["O", 0.2692, 0.2068, 0.8661], ["Nb", 0.4849, 0.8088, 0.8907], ["O", 0.9979, 0.9254, 0.8703], ["Nb", 0.2155, 0.2246, 0.7546], ["Nb", 0.8247, 0.8454, 0.6528], ["Zr", 0.7166, 0.1896, 0.7225], ["Nb", 0.6882, 0.0458, 0.6465], ["O", 0.8153, 0.1304, 0.9589], ["O", 0.206, 0.865, 0.9598], ["O", 0.0159, 0.3599, 0.6731], ["Zr", 0.656, 0.6633, 0.8258], ["O", 0.7726, 0.5466, 0.6817], ["O", 0.4491, 0.9309, 0.8082], ["O", 0.2479, 0.6606, 0.7876], ["O", 0.0385, 0.692, 0.8827], ["O", 0.3314, 0.6485, 0.9614], ["O", 0.9669, 0.4481, 0.9617], ["Nb", 0.6248, 0.0765, 0.9321], ["Nb", 0.3311, 0.3288, 0.6536], ["O", 0.6928, 0.3186, 0.7554], ["O", 0.2101, 0.3579, 0.6258], ["Nb", 0.9331, 0.265, 0.8368], ["O", 0.235, 0.3828, 0.7783], ["O", 0.5223, 0.0253, 0.9652], ["Zr", 0.6784, 0.3795, 0.9236], ["O", 0.9048, 0.3869, 0.8573], ["O", 0.2443, 0.8007, 0.7385], ["O", 0.7129, 0.7506, 0.6834], ["O", 0.7757, 0.2633, 0.9189], ["O", 0.6858, 0.9662, 0.9131], ["Nb", 0.2521, 0.8213, 0.8068], ["O", 0.9905, 0.9651, 0.6265], ["Nb", 0.6616, 0.467, 0.6468], ["O", 0.8639, 0.1411, 0.7218], ["O", 0.065, 0.0878, 0.7741], ["O", 0.8571, 0.4784, 0.6433], ["Nb", 0.5888, 0.9231, 0.8318]]}, "definitions": "The barrier for holes is the channel's valence edge less the insulator's, and that for electrons is the insulator's conduction edge less the channel's. By our own rule, the glass's valence edge passes over one filled level for every 20 anions, which in oxides usually puts it 0.2 to 0.7 eV under the highest, and with nitrogen can put it further. Its conduction edge passes over up to as many empty levels that are spread over fewer than ten atoms.", "run_times": ["r²SCAN and HSE06 on the channel's crystal (4 atoms): 11 s on 16 vCPUs (Intel Xeon).", "melt, quench and vibrations of the glass with PET-MAD, 6 runs (97 atoms): 950 to 1,126 s each on 4 vCPUs (Intel Xeon).", "r²SCAN relaxation of the glass in the DFT code, 6 runs (97 atoms): 210 to 1,498 s each on 16 vCPUs (AMD EPYC, Intel Xeon).", "levels of the glass in the DFT code, once with HSE06 and twice with dielectric-dependent PBE0, 6 runs (97 atoms): 181 to 534 s each on 16 vCPUs (AMD EPYC, Intel Xeon).", "melt and quench of the insulator on the channel with PET-MAD, 10 runs (281 atoms): 799 to 6,387 s each on 16 vCPUs (AMD EPYC, Intel Xeon).", "r²SCAN relaxation of the stack in the DFT code, 10 runs (371 atoms): 450 to 1,411 s each on 16 vCPUs (AMD EPYC, Intel Xeon)."]}